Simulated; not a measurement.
{"material": "amorphous Ge₂₃Se₇₇", "family": "selector and phase-change alloys", "design": {"base": "Se", "second": "Ge", "second_percent": 23, "third": null, "third_percent": 0, "fourth": null, "fourth_percent": 0}, "nominal_atomic_percent": {"Ge": 23.0, "Se": 77.0}, "method": "One cell of this glass, which learned potentials quenched from the melt and DFT then relaxed. One cell's values scatter about the glass's. The melts were cooled under a load, which was chosen to bring six trial glasses near their measured densities. So fast a quench leaves more disorder than a real glass has, and the composition may really crystallise or unmix. VASP then calculated the cells in r²SCAN+rVV10 at one k-point, without spin. A cell counts as relaxed if no force is over 0.15 eV/Å. A learned potential proposes how the ions follow a strain or a field, and directions in which it slides are pinned. That can leave one cell's modulus a fifth too high. The moduli are Voigt's averages, an upper bound. Neighbours are counted within 0.4 Å of the sum of their covalent radii but not across four-membered rings, and their means are over the atoms. The mean bond length averages each kind of bond's median. The formation energy is from the elements' crystals and molecules, whose runs had their own cutoff and k-meshes, with no correction. The electrons' responses are plain r²SCAN's. The spectrum is of independent electrons on a finer mesh, with the empty bands raised by HSE06's shift. Tauc's line is fitted where α is 100,000 to 400,000 per cm. The index is at 1550 nm, from that spectrum alone. The index leaves out the defects' absorption, below the Tauc gap or under 0.25 eV in r²SCAN. A nearly gapless cell's index can be a fifth from the others'.", "check_against_measurements": {"summary": "Against measurements on chalcogenide films and glasses, this method's mean error, and its root-mean-square error in a change, were: density 3% low and 4% (32 cases, and 1 with no value); Young's modulus 14% low and 20% (32 cases); index 7% high and 11% (18 cases); dielectric constant κ 4% high and 24% (8 cases, and 2 with no value); Tauc gap 22% low and 29% (27 cases). Over amorphous materials of all sorts, they were 1% high and 2% for 50 bond lengths, and 1% high and 13% for 53 coordination numbers. Between like materials the Tauc gap did no better than predicting no change. There were too few cases to judge dielectric constant κ. No formation energy or thermal conductivity was compared.", "properties": {"density": {"bar": "met", "least_change_taken_as_resolved": "10%"}, "Young's modulus": {"bar": "missed, with an error in a change of 20%, against a bar of 13% and 44% for predicting no change", "least_change_taken_as_resolved": "22%"}, "refractive index": {"bar": "missed, with an error in a change of 11%, against a bar of 3.5% and 22% for predicting no change", "least_change_taken_as_resolved": "13%"}, "mean bond length": {"bar": "missed, with an error in a change of 2.7% among films, against a bar of 2% and 22% for predicting no change", "least_change_taken_as_resolved": "4%"}, "mean coordination number": {"bar": "missed, with an error in a change of 13% (15% among films), against a bar of 10% and 69% for predicting no change", "least_change_taken_as_resolved": "17%"}}, "failed": {"Tauc gap, between like materials": "an error in a change of 29%, against a bar of 9% and 24% for predicting no change"}}, "atoms_in_the_cell": {"Ge": 23, "Se": 77}, "density_g_per_cm3": 4.038, "youngs_modulus_gpa": 10.604, "mean_coordination": 2.46, "mean_bond_length_angstrom": 2.371, "formation_energy_ev_per_atom": -0.131, "static_dielectric_constant": 6.861, "refractive_index": 2.378, "tauc_gap_ev": 1.8, "bulk_modulus_gpa": 9.409, "shear_modulus_gpa": 4.041, "electronic_dielectric_constant": 5.588, "hse06_gap_between_levels_at_gamma_ev": 2.018, "failures": [], "structure_from_the_learned_potential": {"cubic_cell_side_angstrom": 14.703, "positions_angstrom": {"Ge": [[5.25, 6.485, 14.034], [8.143, 6.125, 4.191], [1.48, 10.12, 5.565], [7.846, 7.307, 7.544], [0.505, 10.829, 10.952], [0.191, 0.606, 1.755], [9.199, 12.196, 3.311], [14.178, 2.137, 10.988], [10.805, 4.276, 2.917], [6.054, 13.902, 3.66], [5.83, 4.475, 6.502], [7.106, 2.526, 11.868], [6.076, 14.351, 13.66], [4.814, 1.065, 6.56], [3.306, 4.539, 0.62], [12.291, 1.295, 3.774], [8.998, 1.081, 2.661], [1.008, 8.354, 2.583], [10.704, 2.086, 10.926], [12.024, 10.025, 12.491], [0.758, 11.631, 2.038], [10.055, 8.698, 9.915], [1.144, 13.619, 9.989]], "Se": [[4.076, 14.243, 4.915], [4.713, 0.182, 11.795], [4.399, 13.912, 0.572], [12.599, 0.097, 1.752], [9.709, 2.889, 1.318], [10.161, 0.968, 4.724], [2.004, 9.866, 1.059], [9.555, 5.813, 8.286], [13.476, 9.096, 3.083], [5.662, 4.665, 0.795], [9.72, 7.544, 11.974], [4.702, 9.788, 13.355], [10.251, 14.45, 10.984], [0.931, 1.239, 3.971], [11.311, 11.803, 4.405], [0.896, 8.525, 10.395], [5.446, 12.367, 1.957], [1.18, 12.129, 4.32], [11.266, 7.416, 8.335], [9.336, 13.736, 1.491], [6.311, 6.096, 11.923], [8.13, 8.187, 5.369], [2.551, 12.028, 11.071], [7.193, 1.141, 6.627], [2.261, 4.923, 2.736], [6.155, 9.625, 11.529], [13.375, 1.397, 8.864], [3.828, 3.232, 6.241], [1.189, 13.473, 0.631], [5.931, 8.559, 0.247], [10.36, 9.594, 1.06], [11.508, 2.822, 8.824], [6.557, 0.694, 10.428], [2.748, 2.405, 14.418], [0.433, 6.136, 1.947], [3.811, 8.88, 7.871], [1.82, 14.399, 7.864], [10.844, 6.375, 1.81], [12.978, 3.558, 3.46], [6.031, 5.075, 4.238], [13.995, 12.25, 9.473], [6.668, 1.368, 2.931], [3.223, 8.632, 10.138], [14.14, 9.195, 6.489], [9.039, 3.743, 11.324], [8.434, 10.218, 2.169], [2.495, 8.282, 4.443], [7.314, 1.637, 14.05], [14.146, 10.854, 13.078], [13.201, 10.982, 1.709], [4.008, 0.237, 8.628], [11.985, 7.656, 12.562], [11.221, 13.614, 7.576], [10.687, 11.503, 6.633], [8.49, 6.469, 1.858], [13.874, 0.383, 5.268], [0.389, 4.314, 10.737], [7.99, 9.275, 8.876], [11.267, 10.69, 10.321], [5.263, 4.042, 11.518], [7.346, 3.172, 7.779], [1.02, 0.51, 11.736], [5.751, 6.281, 8.056], [0.455, 2.419, 0.215], [9.326, 14.184, 8.855], [10.395, 11.059, 13.86], [12.4, 2.362, 12.562], [3.022, 10.974, 7.176], [0.96, 5.723, 5.897], [7.619, 12.564, 13.243], [6.872, 11.857, 11.164], [0.162, 3.878, 7.081], [2.89, 6.354, 13.849], [9.778, 4.64, 5.009], [7.589, 12.69, 5.002], [0.417, 7.393, 7.538], [1.713, 3.805, 8.879]]}}, "structure_relaxed_by_dft": {"cubic_cell_side_angstrom": 14.716, "positions_angstrom": {"Ge": [[5.297, 6.332, 13.982], [8.566, 6.392, 4.203], [1.337, 9.901, 5.667], [7.959, 7.491, 7.522], [0.38, 10.896, 10.818], [0.138, 0.434, 1.824], [9.077, 12.346, 3.265], [14.157, 2.066, 10.936], [11.009, 4.306, 2.934], [5.956, 14.059, 3.641], [6.14, 4.553, 6.315], [7.121, 2.465, 11.694], [6.194, 14.326, 13.613], [4.853, 1.189, 6.546], [3.283, 4.472, 0.617], [12.228, 1.209, 3.795], [8.878, 1.277, 2.749], [1.007, 8.233, 2.704], [10.672, 1.958, 10.87], [11.989, 10.345, 12.584], [0.725, 11.495, 2.158], [10.009, 8.852, 10.074], [1.17, 13.642, 9.892]], "Se": [[4.05, 14.278, 5.027], [4.858, 14.63, 11.689], [4.437, 14.354, 0.495], [12.526, 0.003, 1.754], [9.654, 3.061, 1.423], [10.079, 1.105, 4.784], [2.0, 9.737, 1.163], [9.573, 5.962, 8.358], [13.526, 9.047, 3.295], [5.663, 4.411, 0.613], [9.551, 7.873, 12.196], [4.859, 9.79, 13.63], [10.165, 14.338, 10.979], [0.82, 1.06, 4.065], [11.174, 11.835, 4.328], [0.506, 8.549, 10.319], [5.215, 12.64, 1.882], [1.122, 11.958, 4.462], [11.319, 7.499, 8.633], [9.182, 13.981, 1.518], [6.17, 6.015, 11.776], [8.376, 8.439, 5.392], [2.529, 11.925, 10.88], [7.238, 1.117, 6.621], [2.269, 4.766, 2.762], [5.688, 9.815, 11.52], [13.41, 1.304, 8.801], [4.087, 3.403, 6.023], [1.284, 13.348, 0.8], [6.26, 8.31, 0.157], [10.164, 9.764, 0.937], [11.46, 2.624, 8.739], [6.533, 0.681, 10.205], [2.556, 2.446, 14.266], [0.453, 6.024, 2.0], [3.684, 8.801, 8.171], [1.797, 14.513, 7.786], [11.235, 6.283, 1.636], [13.118, 3.401, 3.462], [6.536, 5.172, 4.07], [13.938, 12.404, 9.373], [6.541, 1.55, 2.991], [2.83, 8.448, 10.372], [14.031, 8.852, 6.484], [9.051, 3.698, 11.169], [8.216, 10.524, 1.954], [2.515, 8.158, 4.546], [7.684, 1.454, 13.762], [14.167, 11.119, 12.997], [13.221, 10.772, 1.726], [3.893, 0.601, 8.646], [11.8, 7.991, 12.864], [11.124, 13.59, 7.538], [10.549, 11.509, 6.551], [8.959, 6.819, 1.865], [13.74, 0.177, 5.291], [0.311, 4.266, 10.688], [7.978, 9.405, 8.933], [11.26, 10.847, 10.356], [5.226, 3.912, 11.406], [7.557, 3.193, 7.66], [1.069, 0.494, 11.664], [5.877, 6.383, 7.83], [0.345, 2.291, 0.297], [9.218, 14.14, 8.849], [10.749, 11.578, 14.196], [12.369, 2.223, 12.513], [2.763, 10.794, 7.381], [1.113, 5.551, 5.918], [7.458, 12.281, 13.67], [7.422, 11.611, 11.499], [0.32, 3.642, 7.033], [2.918, 6.415, 14.007], [10.26, 5.016, 5.063], [7.479, 12.8, 4.967], [0.439, 7.127, 7.57], [1.729, 3.64, 8.942]]}}, "run_times": ["melt and quench on a learned NEP in LAMMPS, and an anneal on PET-MAD-S 1.6, 6 runs (100 atoms): 791 to 1,201 s each on 4 vCPUs (AMD EPYC).", "r²SCAN+rVV10 relaxation in VASP, 6 runs (100 atoms): 435 to 1,938 s each on 16 vCPUs (AMD EPYC, Intel Xeon).", "r²SCAN response to a field in VASP, 4 runs (100 atoms): 1,221 to 2,270 s each on 16 vCPUs (AMD EPYC, Intel Xeon).", "r²SCAN+rVV10 force constants in VASP, 4 runs (100 atoms): 515 to 1,366 s each on 16 vCPUs (AMD EPYC, Intel Xeon).", "r²SCAN+rVV10 elastic constants in VASP, 6 runs (100 atoms): 712 to 1,521 s each on 16 vCPUs (AMD EPYC).", "HSE06 levels in VASP, 4 runs (100 atoms): 158 to 204 s each on 16 vCPUs (AMD EPYC, Intel Xeon).", "r²SCAN optical spectrum in VASP, 4 runs (100 atoms): 534 to 703 s each on 16 vCPUs (AMD EPYC)."]}